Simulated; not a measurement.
{"material": "Pnma LaYO₃(100) on P-6m2 WN(10-10)", "what": "A dielectric film's permittivity, and the inverse capacitance of its ideal interface, calculated in r²SCAN+rVV10", "check_against_measurements": "The interface capacitance from this method failed its check against measurements, so it is only an ideal, abrupt interface's and shouldn't be taken for a real device's. On six measured capacitors it did worse than guessing, being about 60 m²/F too low for two of amorphous Al₂O₃, for which sapphire stood in, and from 7 too low to 9 too high for the others. The permittivities were far better than guessing, but also missed the bars that were set beforehand: the static one through a few crystals with soft modes, and the electronic one narrowly.", "cell": {"method": "Both lattices are from r²SCAN+rVV10 in VASP, and the electrode is strained to fit the film. This is the pair's smallest fit, whose faces needn't be those that would grow. The learned potential PET-MAD, with D3's dispersion, relaxed 32 placings and chose the endings and how the two lie. r²SCAN+rVV10 in our DFT code then relaxed the stack to 0.01 eV/Å, within any symmetry that it nearly had, and with the electrode's last 3 Å held where that potential left it. The DFT runs have no spin. It wasn't searched for unstable modes, and nothing tests whether the two would react.", "film": {"bulk_lattice_lengths_A": [6.075, 8.487, 5.868], "atoms": 80, "thickness_between_outer_atoms_A": 23.0, "plane_at_the_interface_before_relaxing": "2 O"}, "electrode": {"bulk_lattice_lengths_A": [2.845, 2.845, 2.888], "atoms": 48, "thickness_between_outer_atoms_A": 8.0, "plane_at_the_interface_before_relaxing": "6 N", "strain_in_the_plane": "+1.6% and −0.6%"}, "shortest_distance_across": "1.94 Å, from the electrode's W to the film's O"}, "definitions": "The permittivity is along the film's normal. For a film of thickness t, 1/C per area is t/(ε ε₀) plus this one interface's inverse capacitance, and a capacitor's other interface adds its own. t counts from where the film would begin if all its atoms had the density of its middle, and each Å by which that plane is moved into the film adds 11.29/ε m²/F. A negative value only means that the film acts thinner than t. The added oxide thickness is the same quantity in Å of SiO₂. The electrode's imperfect screening is included. A small part of that, the Fermi level's rise within its bands, was worked out from its levels outside the program. Here t counts from 0.91 Å above the electrode's highest atom. Our DFT code's own output counts t from the input's dielectric_boundary, midway between the two sides, and lacks that small part, so it prints another value.", "with_relaxed_ions": {"method": "r²SCAN+rVV10, on 5×3 k-points with 0.15 eV of Gaussian smearing. A charged sheet over the film draws in 3×10¹² electrons per cm², and the values come from a straight line through the potential's change in the film. The ions relax in its field, at 0 K, with the film free along its normal and in shear but clamped in its plane. Constant forces cancel those that the first relaxation left.", "program": "Our DFT code (PAW, 500 eV)", "known_error": "The permittivity was a median of 4% from measurements at room temperature, on 39 crystals, but four of the five measured above 30 came out 18 to 110% too high. The inverse capacitance failed its check, and in trials on about 40 stacks a thicker film, a tighter relaxation or an electrode's finer k-mesh moved it by up to 0.8 m²/F, but for one that then fell into another structure.", "warnings": ["Some of these results are doubtful; see the notes after them."], "why_null": "The film is too thin or uneven for one permittivity, which varies by 13% in its middle.", "errors_from_the_lines_bend_and_any_leak_alone": {"permittivity": 4.0, "inverse_capacitance_m2_per_F": 0.7}, "static_permittivity": null, "inverse_interface_capacitance_m2_per_F": 0.4, "added_oxide_thickness_A": 0.1, "notes_on_the_results": {"warnings": ["The gate stack's results may be inaccurate because the permittivity varies by 13.5% near the middle of the film. Use a thicker film of one material."]}}, "with_frozen_ions": {"method": "r²SCAN+rVV10, on 5×3 k-points with 0.15 eV of Gaussian smearing. A charged sheet over the film draws in 3×10¹² electrons per cm², and the values come from a straight line through the potential's change in the film. The ions are frozen.", "program": "Our DFT code (PAW, 500 eV)", "known_error": "The permittivity was 5% too high on average, against 36 measured crystals. This inverse capacitance wasn't compared with measurements. A k-mesh twice as fine moved it by up to 0.3 m²/F on ten electrodes. VASP repeated it within 0.5 on five of the six stacks that had a value in both codes.", "errors_from_the_lines_bend_and_any_leak_alone": {"permittivity": 0.02, "inverse_capacitance_m2_per_F": 0.1}, "electronic_permittivity": 4.32, "inverse_interface_capacitance_m2_per_F": 1.5, "added_oxide_thickness_A": 0.5}, "bulk_crystal": {"method": "The dielectric response of the film's bulk crystal in r²SCAN+rVV10, along the film's normal, at 0 K and in a fixed cell", "program": "our DFT code", "known_error": "Against measurements, the electronic value was 5% too high on average (41 crystals). The static one was a median of 5% off (43), but up to 60% too high where a mode is soft, and over three times too high in rutile.", "warnings": ["Some of these results are doubtful; see the notes after them."], "pressure_at_this_lattice_GPa": 0.1, "static_permittivity": 27.6, "electronic_permittivity": 4.32, "notes_on_the_results": {"warnings": ["The static dielectric tensor may be off by 0.3% because a polar mode is soft. Rerun with .accuracy('high') and without any SCF tolerance, then compare the two tensors."]}}, "structure": {"about": "As relaxed above. The first 80 atoms are the film's.", "cell_in_the_plane_A": [[5.868, 0.0], [0.0, 8.487]], "symbols": "O O O La Y Y La O O O O O O La Y Y La O O O O O O La Y Y La O O O O O O La Y Y La O O O O O O La Y Y La O O O O O O La Y Y La O O O O O O La Y Y La O O O O O O La Y Y La O O O W N W N W N W N W N W N W N W N W N W N W N W N W N W N W N W N W N W N W N W N W N W N W N W N", "positions_A": "5.08 4.09 38.46; 5.08 0.14 38.46; 2.26 2.11 38.04; 5.78 6.36 37.79; 3.07 0.09 37.63; 3.07 4.13 37.63; 0.03 2.11 37.51; 3.51 6.36 37.46; 1.25 4.85 36.45; 1.25 7.86 36.45; 3.98 3.70 35.75; 3.98 0.53 35.75; 0.74 2.11 35.06; 2.77 6.36 34.98; 0.00 0.01 34.67; 0.00 4.22 34.67; 3.00 2.11 34.30; 5.12 6.36 34.45; 1.75 4.83 33.42; 1.75 7.88 33.42; 4.73 3.65 32.79; 4.73 0.57 32.79; 2.16 2.11 31.97; 0.10 6.36 31.95; 2.92 -0.02 31.60; 2.92 4.24 31.60; 5.75 2.11 31.30; 3.70 6.36 31.27; 1.12 4.84 30.42; 1.12 7.87 30.42; 4.05 3.64 29.75; 4.05 0.58 29.75; 0.75 2.11 28.93; 2.82 6.36 28.88; -0.01 -0.01 28.57; -0.01 4.24 28.57; 3.02 2.11 28.26; 5.09 6.36 28.20; 1.80 4.82 27.39; 1.80 7.89 27.39; 4.72 3.65 26.72; 4.72 0.58 26.72; 2.16 2.11 25.87; 0.08 6.36 25.84; 2.92 -0.01 25.53; 2.92 4.24 25.53; 5.75 2.11 25.22; 3.68 6.36 25.15; 1.10 4.81 24.37; 1.10 7.90 24.37; 4.06 3.65 23.68; 4.06 0.58 23.68; 0.73 2.11 22.84; 2.86 6.36 22.79; -0.01 -0.03 22.48; -0.01 4.25 22.48; 2.97 2.11 22.26; 5.13 6.36 22.05; 1.89 4.70 21.42; 1.89 8.01 21.42; 4.78 3.68 20.59; 4.78 0.54 20.59; 2.19 2.11 19.77; -0.04 6.36 19.54; 2.90 0.02 19.54; 2.90 4.21 19.54; 5.77 2.11 19.15; 3.52 6.36 19.27; 1.11 4.68 18.28; 1.11 8.03 18.28; 4.01 3.71 17.57; 4.01 0.51 17.57; 0.57 2.11 16.80; 2.92 6.36 16.90; 5.84 8.41 16.40; 5.84 4.30 16.40; 2.83 2.11 16.35; 5.18 6.36 16.86; 1.93 4.79 15.46; 1.93 7.92 15.46; 1.88 3.53 6.00; 3.35 4.94 6.70; 1.89 2.11 8.34; 3.36 3.53 9.22; 1.89 3.49 10.92; 3.23 4.94 11.70; 1.89 2.11 13.21; 3.46 3.43 14.00; 4.81 3.53 6.00; 0.42 4.94 6.70; 4.82 2.11 8.34; 0.41 3.53 9.22; 4.82 3.59 10.83; 0.52 4.95 11.68; 4.83 2.11 13.23; 0.32 3.49 13.99; 1.88 6.36 6.00; 3.35 7.77 6.70; 1.89 4.94 8.34; 3.33 6.36 9.24; 1.89 6.36 10.88; 3.23 7.77 11.70; 1.89 4.95 13.52; 3.49 6.36 14.00; 4.81 6.36 6.00; 0.42 7.77 6.70; 4.82 4.94 8.34; 0.45 6.36 9.24; 4.82 6.36 10.94; 0.52 7.76 11.68; 4.82 4.94 13.21; 0.30 6.36 13.97; 1.88 0.70 6.00; 3.35 2.11 6.70; 1.89 7.77 8.34; 3.36 0.69 9.22; 1.89 0.73 10.92; 3.45 2.11 11.58; 1.89 7.76 13.52; 3.46 0.79 14.00; 4.81 0.70 6.00; 0.42 2.11 6.70; 4.82 7.77 8.34; 0.41 0.69 9.22; 4.82 0.63 10.83; 0.31 2.11 11.58; 4.82 7.77 13.21; 0.32 0.74 13.99"}, "run_times": ["structure search with the learned potential PET-MAD and D3 (128 atoms): 243 s on 16 vCPUs (AMD EPYC).", "r²SCAN+rVV10 relaxation of the stack in our DFT code (128 atoms): 410 s on 16 vCPUs (AMD EPYC).", "r²SCAN+rVV10 gating of the stack with frozen ions in our DFT code (128 atoms): 642 s on 16 vCPUs (AMD EPYC).", "r²SCAN+rVV10 gating of the stack with relaxed ions in our DFT code (128 atoms): 1,575 s on 32 vCPUs (AMD EPYC).", "r²SCAN+rVV10 dielectric response of the bulk crystal in our DFT code (20 atoms): 136 s on 16 vCPUs (AMD EPYC)."]}